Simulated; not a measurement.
{"formula": "Cs2MgH4", "space_group": "I4/mmm", "property": "Seebeck coefficient against doping and temperature", "of": {"carriers": "electrons"}, "method": {"name": "Boltzmann equation at a constant relaxation time, on HSE06's bands with spin–orbit coupling, as our own script fitted them to its levels and r²SCAN's", "program": "The DFT code and BoltzTraP2 26.3.1", "known_error": "In our only tests with gaps over 1 eV in r²SCAN, on three oxides and TiCoSb, whose gaps reach 2.2 eV, it fell short of all 14 measured coefficients, typically by a third."}, "notes": ["BoltzTraP2 interpolated the bands from 276 k-points that symmetry leaves distinct, and misses further points near the edges by about 1 meV.", "Each mass is that of one parabolic band with as many electrons and the same conductivity or Seebeck coefficient.", "The values without an axis are for grains of all orientations side by side.", "While one sign of carrier conducts, the coefficient depends on how the relaxation time changes with energy, and not on its length. The second set of values has scattering in proportion to the density of states, which in doped crystals missed measurements by more, nearly always falling short, and sometimes had the wrong sign.", "Doping only moves the Fermi level in the static crystal's bands, which is crude at 10²¹ per cm³. Phonon drag and polarons are left out, and whether the crystal can be so doped or so heated isn't calculated.", "The remaining notes are on the crystal's structure and ground state.", "The measured crystal that matches it was made under high pressure, and may be only metastable at normal pressure.", "The gap in r²SCAN is typically 20 to 30% too narrow, by our tests."], "structure": {"cell": {"a": 4.291, "c": 14.844}, "sites": [["Cs", "4e", 0, 0, 0.3535], ["Mg", "2a", 0, 0, 0], ["H", "4c", 0, 0.5, 0], ["H", "4e", 0, 0, 0.1305]], "relaxed_in": "r²SCAN", "starting_structure": "a measured one, of the deuterated compound, from the Crystallography Open Database"}, "values": {"net_doping_per_cm3": [1e+18, 1e+19, 1e+20, 1e+21], "seebeck_coefficient_microvolt_per_K": {"300 K": [-506, -310, -134, -51], "600 K": [-608, -411, -224, -94], "900 K": [-675, -478, -286, -126]}, "seebeck_coefficient_with_scattering_by_density_of_states_microvolt_per_K": {"300 K": [-453, -260, -94, -17], "600 K": [-542, -344, -157, -35], "900 K": [-596, -398, -206, -58]}, "seebeck_coefficient_by_axis_microvolt_per_K": {"a": {"300 K": [-506, -310, -134, -53], "600 K": [-610, -412, -225, -97], "900 K": [-678, -480, -288, -128]}, "c": {"300 K": [-506, -310, -134, -48], "600 K": [-606, -409, -221, -87], "900 K": [-670, -472, -280, -119]}}, "conductivity_over_relaxation_time_1e18_per_ohm_m_s": {"300 K": [0.064, 0.64, 6.3, 55], "600 K": [0.061, 0.61, 6.0, 53], "900 K": [0.057, 0.57, 5.6, 50]}, "conductivity_over_relaxation_time_by_axis_1e18_per_ohm_m_s": {"a": {"300 K": [0.063, 0.63, 6.2, 55], "600 K": [0.06, 0.6, 5.9, 54], "900 K": [0.057, 0.57, 5.6, 51]}, "c": {"300 K": [0.066, 0.66, 6.4, 55], "600 K": [0.062, 0.62, 6.1, 52], "900 K": [0.057, 0.57, 5.6, 48]}}, "fermi_level_above_the_conduction_band_bottom_eV": {"300 K": [-0.09, -0.02, 0.06, 0.27], "600 K": [-0.23, -0.11, 0.02, 0.25], "900 K": [-0.4, -0.22, -0.03, 0.23]}, "conductivity_mass_in_electron_masses": {"300 K": [0.44, 0.44, 0.45, 0.51], "600 K": [0.46, 0.46, 0.47, 0.53], "900 K": [0.49, 0.49, 0.5, 0.56]}, "seebeck_mass_in_electron_masses": {"300 K": [1.1, 1.1, 1.1, 1.7], "600 K": [1.2, 1.2, 1.3, 1.7], "900 K": [1.4, 1.4, 1.4, 1.6]}, "highest_power_factor_over_relaxation_time_1e10_W_per_m_K2_s": {"300 K": 14, "600 K": 47, "900 K": 79}, "doping_at_that_power_factor_per_cm3": {"300 K": 1e+21, "600 K": 9e+20, "900 K": 9e+20}, "seebeck_coefficient_at_that_power_factor_microvolt_per_K": {"300 K": -52, "600 K": -97, "900 K": -135}, "with_a_coefficient_of_at_least_100_microvolt_per_K": {"highest_power_factor_over_relaxation_time_1e10_W_per_m_K2_s": {"300 K": 11, "600 K": 47}, "doping_at_that_power_factor_per_cm3": {"300 K": 1e+20, "600 K": 9e+20}, "seebeck_coefficient_at_that_power_factor_microvolt_per_K": {"300 K": -120, "600 K": -100}}, "gap_of_these_bands_eV": 3.99}, "ground_state": {"method": "r²SCAN", "program": "dft", "energy_above_hull_meV_per_atom": 6, "magnetic_order": "none"}, "notes_on_the_results": {"notes": ["The bands are r²SCAN's, corrected by a fit to HSE06's own levels at 60 k-points. Near the edges the fit misses a point that is left out of it by about 1 meV, on average.", "The bands have a gap of 3.99 eV, against a gap of 3.53 eV in r²SCAN with spin–orbit coupling.", "Within 0.3 eV of their bottom, the conduction bands have minima at a point near k = (0.24, 0.24, 0) (4 valleys) and at a point near k = (0.52, 0, 0) (4 valleys, 0.18 eV higher). Here k is in the reciprocal axes of the conventional cell. Valleys with a barrier of under 15 meV between them count as one.", "The highest power factor is sought among the dopings of 10¹⁷ to 10²¹ per cm³ that give the coefficient the carriers' own sign, and leave the Fermi level within 0.5 eV of the gap. At 300 and 600 K its coefficient is under 100 μV/K in size, so the carriers' own conduction of heat would leave a poor thermoelectric."]}, "run_times": {"this_property": ["r²SCAN+SOC single point with band energies, 3 runs (7 atoms, 64 k-points): from 8 s (bands at 38 k-points) to 15 s (bands at 123 k-points) on 16 vCPUs (Intel Xeon), summing to 35 s.", "r²SCAN+SOC single point with band energies, 3 runs (7 atoms, 64 k-points): from 9 s (bands at 3 k-points) to 14 s (bands at 17 k-points) on 4 vCPUs (Intel Xeon), summing to 35 s.", "Gaussian-process model of a hybrid's correction to the bands, 3 runs: 2 s each on 4 vCPUs (AMD EPYC), summing to 6 s.", "HSE06+SOC single point with band energies, 2 runs (7 atoms, 75 k-points, light settings): 49 s (bands at 28 k-points) and 66 s (bands at 20 k-points) on 16 vCPUs (Intel Xeon).", "BoltzTraP2, band interpolation and Boltzmann transport (7 atoms, 5 bands, 276 irreducible k-points): 5 s on 4 vCPUs (AMD EPYC).", "BoltzTraP2, band interpolation and search for valleys (7 atoms, 5 bands, 276 irreducible k-points): 3 s on 4 vCPUs (AMD EPYC).", "Together these used 43 vCPU-minutes."]}}